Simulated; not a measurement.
{"formula": "Cs3AcSc2Te6", "space_group": "C2/m", "property": "electric field gradients and quadrupole couplings", "method": {"name": "r²SCAN+rVV10", "program": "dft", "known_error": "In our tests on 74 crystals, 83 quadrupole couplings of various elements lay typically 10% from the measured ones, and within 25% four times in five, though small ones can be far off."}, "notes": ["The gradients are for atoms at rest. Vzz is the tensor's principal value of largest size. A coupling is the size of eQVzz/h, for the isotope's tabulated quadrupole moment Q (Stone, IAEA, INDC(NDS)-0833, 2021). A site's number counts its element's sites in the structure's order.", "Spin–orbit coupling is left out, which can move the gradients at and beside Te. In our tests it moved some heavy elements' by next to nothing, and Bi's in Bi₂Se₃ by over half.", "We haven't compared a gradient at Ac with measurement, so the known error doesn't cover it.", "The remaining notes are on the crystal's structure and ground state.", "The gap in r²SCAN+rVV10 is typically 20 to 30% too narrow, by our tests.", "With spin–orbit coupling a gap in r²SCAN+rVV10 is usually too narrow, so it needn't be nearer the real one than the gap without."], "structure": {"cell": {"a": 7.808, "b": 13.512, "c": 9.217, "beta": 106.5}, "sites": [["Cs", "2a", 0, 0, 0], ["Cs", "4g", 0, 0.3433, 0], ["Sc", "4h", 0, 0.1676, 0.5], ["Ac", "2d", 0, 0.5, 0.5], ["Te", "4i", 0.1982, 0, 0.6855], ["Te", "8j", 0.2454, 0.3181, 0.6899]], "relaxed_in": "r²SCAN+rVV10", "starting_structure": "a calculated one from the Alexandria database"}, "values": {"sites": {"Cs1": {"Vzz_1e21_V_per_m2": -11.8, "asymmetry": 0.13, "isotope": "133Cs", "quadrupole_coupling_size_MHz": 0.981, "highest_NQR_line_MHz": 0.21}, "Cs2": {"Vzz_1e21_V_per_m2": -11.0, "asymmetry": 0.03, "isotope": "133Cs", "quadrupole_coupling_size_MHz": 0.916, "highest_NQR_line_MHz": 0.196}, "Sc": {"Vzz_1e21_V_per_m2": 0.168, "asymmetry": 0.44, "Vzz_axis": "towards a neighbouring Te", "isotope": "45Sc", "quadrupole_coupling_size_MHz": 0.893, "highest_NQR_line_MHz": 0.188}, "Ac": {"Vzz_1e21_V_per_m2": 9.02, "asymmetry": 0.19}, "Te1": {"Vzz_1e21_V_per_m2": -7.66, "asymmetry": 0.52}, "Te2": {"Vzz_1e21_V_per_m2": -7.61, "asymmetry": 0.36}}}, "ground_state": {"method": "r²SCAN+rVV10", "program": "dft", "energy_above_hull_meV_per_atom": 30, "magnetic_order": "none"}, "run_times": {"this_property": ["r²SCAN+rVV10 single point with electric field gradients (12 atoms, 100 k-points): 30 s on 16 vCPUs (Intel Xeon)."]}}